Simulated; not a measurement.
{"title": "Infrared bands before and after a step. Inhibitor's displacement, on α-cristobalite SiO₂(101) with 4.9 single silanols per nm²: first SiMe₃(NMe₂) binds at O–H and loses NMe₂ as HNMe₂; and in this step MoO₂Cl₂ displaces the grafted silyl group, which leaves with Cl", "sort": "inhibitor's displacement", "process": "Steps of this sort occur in area-selective deposition. These molecules and this surface are one of many combinations that were calculated for comparison, and need not be a working process.", "equation": "O–SiMe₃* + MoO₂Cl₂ → O–MoO₂Cl* + SiMe₃Cl", "notation": "A star marks what is bound to the surface. The atoms before a grafted atom count the surface's hydrogens that its ligands have taken, and it may be bonded to more. Me is methyl and NMe₂ is dimethylamido.", "surface": "α-cristobalite SiO₂(101) with 4.9 single silanols per nm², carrying the product of O–H* + SiMe₃(NMe₂) → O–SiMe₃* + HNMe₂. Its Si atom is bonded to one O of the face's own", "molecules": ["SiMe₃(NMe₂), (dimethylamino)trimethylsilane (DMATMS)", "MoO₂Cl₂, dichlorodioxomolybdenum"], "method": {"structures": "The slab was cut from the bulk crystal, with two sheets of tetrahedra. Its lowest layers are held at the bulk's places, and their cut bonds are capped with H. Its top was annealed with the learned potential PET-MAD-S 1.6, and r²SCAN+rVV10 then chose among several forms. The cell has r²SCAN+rVV10's own lattice constants. A learned potential (or in a few steps a rule) proposed the step's product, and r²SCAN+rVV10 in our DFT code relaxed it and the surface before the step. Lower forms may exist. The periodic cell is 12.86 by 12.86 Å at 99°, with about 10 Å of vacuum along z. For this record each method relaxed all but the 40 held atoms again, in that same cell, by our quasi-Newton optimiser on VASP's forces, to 0.015 eV/Å unless a doubt says otherwise.", "dft": "Plane-wave PAW DFT in VASP 6.6.1, with a cutoff of 520 eV, the Γ point alone, Gaussian smearing of 0.01 eV, a dipole correction, and no spin unless a note says so. A value is r²SCAN+rVV10's unless it names another method.", "vibrations": "Each method's force constants are from central differences of its forces, at ±0.03 Å, or ±0.015 Å for an H on C, N, O, F or another H. Only the atoms whose positions are listed move: the added and the reacting groups, some other groups whose bond to H the step stretches, shortens or turns, and some of the atoms that hold them. The others are held in place, and atoms that a translation of the slab relates share their constants.", "bands": "A band gathers nearby modes with one assignment, and gives their summed intensity and their mean wavenumber, weighted by the intensities of r²SCAN+rVV10's modes. Another method's modes, and those with every moving H replaced by D, are matched by overlap, and left out where that is poor. Modes under 300 cm⁻¹ aren't given, nor the slab's own, nor most that are dark because like groups move out of phase. A band's coupling is the kinetic energy that the held neighbours would have as free masses, as a share of its own. It's stated from 4%, where the band is less sure, and the band is left out from 8%, or from 30% for a ligand's own motion. Some that are given still lie among the slab's own phonons, and would mix with them.", "assignments": "Our code makes the assignments, by each bond's share of the potential energy and the bends' kinetic energies. Shares are rough for bends, and for bonds in a ring or a bridge, so a name with a share under half is unsure too. “On” lists a group's bonded neighbours, and a dash says nothing of a bond's order. Symmetric and antisymmetric compare a bridge's bonds to like atoms, and otherwise the like bonds of the atom that is named first. A skeletal bend changes the directions of the named atom's bonds to heavy atoms. Its share is scaled down above 1100 cm⁻¹, where such motion is mostly recoil. A group is called hydrogen-bonded if its H points towards a C, N, O or F within 2.2 Å, and weakly so within 2.6 Å. Those limits are 2.3 and 2.9 Å for a heavier chalcogen or halogen, and 1.8 and 2.05 Å for a hydride. A force constant is the Cartesian one between the bond's two atoms, along the bond, and not a valence one.", "intensities": "An intensity is the usual double-harmonic one, per mole of cells, for only the named directions of the field. The normal one is from the slope of the whole cell's dipole, so it includes the slab's screening, and is that for a field in the vacuum. That slope is found from the forces in fields of ±0.1 V/Å in PBEsol, and otherwise from the displacements. The in-plane one sums both directions, from PBEsol's Born charges by perturbation theory, with no dipole correction. These are rough on so few k-points, and what their sum misses zero by is taken off the slab's own heavy atoms. ", "anharmonicity": "“With anharmonicity” is an estimate for stretches of H, which takes each bond as a Morse oscillator whose exponent is from DFT's forces at ±0.06 Å, with one exponent for all of a carbon's H. It's rough for hydrogen-bonded groups."}, "known_errors": ["Against 27 measured bands of groups on oxides and nitrides, mostly as powders or films, r²SCAN+rVV10's wavenumbers (with anharmonicity for stretches of H, and otherwise harmonic) are a median 1.5% off, or 27 cm⁻¹, with 11 too high. 25 are within 6%, and the worst is 9% off. Of 24 differences of 20 cm⁻¹ or more between like bands, 19 have the right sign, and their median error is 60%. 2 more measured bands couldn't be matched with a calculated one. 1 hadn't finished, and couldn't turn the verdict. That missed our marks, which were a median of 2.5%, nine in ten within 6%, four signs in five, and differences to 50%.", "Intensities weren't checked on surfaces. In 21 measured bands of 8 small gases, r²SCAN+rVV10's are a median 18% off, and lie between 0.7 and 1.6 times the measured ones, which are themselves unsure by 10 to 20%.", "The former's intensities of over 10 km/mol changed by a median of under 1% (at most 87%).", "The former's intensities of over 10 km/mol changed by a median 3% (at most 25%).", "Wavenumbers are unscaled, and are for this one structure at rest, with its periodic images moving in phase. Overtones, Fermi resonances, line widths, temperature, other conformers and sites, and coupling to groups that are held are all left out."], "before_the_step": {"moving_atoms": "Si₆C₃H₁₃O₅", "modes_given": "39 of 81", "bands": [{"assignment": "O–H stretch of OH on Si", "at": "O105", "modes": 1, "harmonic_per_cm": {"r²SCAN+rVV10": 3783, "rev-vdW-DF2": 3653, "PBEsol": 3651}, "with_anharmonicity_per_cm": 3594, "harmonic_with_D_per_cm": 2755, "bond_Å": {"r²SCAN+rVV10": 0.963, "rev-vdW-DF2": 0.974, "PBEsol": 0.975}, "force_constant_eV_per_Å2": 48.9}, {"assignment": "O–H stretch of weakly hydrogen-bonded OH on Si", "at": "O104 O106", "modes": 2, "harmonic_per_cm": {"r²SCAN+rVV10": 3751, "rev-vdW-DF2": 3608, "PBEsol": 3574}, "range_per_cm": [3742, 3760], "with_anharmonicity_per_cm": 3556, "harmonic_with_D_per_cm": 2732, "bond_Å": {"r²SCAN+rVV10": 0.965, "rev-vdW-DF2": 0.977, "PBEsol": 0.98}, "force_constant_eV_per_Å2": 48.6, "hydrogen_bond": "2.42 Å from H to O"}, {"assignment": "O–H stretch of weakly hydrogen-bonded OH on Si", "at": "O97", "modes": 1, "harmonic_per_cm": {"r²SCAN+rVV10": 3696, "rev-vdW-DF2": 3542, "PBEsol": 3506}, "with_anharmonicity_per_cm": 3499, "harmonic_with_D_per_cm": 2692, "bond_Å": {"r²SCAN+rVV10": 0.968, "rev-vdW-DF2": 0.981, "PBEsol": 0.984}, "force_constant_eV_per_Å2": 47.1, "hydrogen_bond": "2.34 Å from H to O"}, {"assignment": "antisymmetric C–H stretch of CH₃ on Si", "at": "C113 C117 C121", "modes": 6, "harmonic_per_cm": {"r²SCAN+rVV10": 3094, "rev-vdW-DF2": 3010, "PBEsol": 3036}, "range_per_cm": [3089, 3098], "by_field_per_cm": {"normal": 3097, "in_plane": 3091}, "with_anharmonicity_per_cm": 2968, "harmonic_with_D_per_cm": 2288, "normal_intensity_km_per_mol": {"r²SCAN+rVV10": 17, "rev-vdW-DF2": 14, "PBEsol": 7.8}, "in_plane_intensity_km_per_mol": {"PBEsol": 15}, "bond_Å": {"r²SCAN+rVV10": 1.095, "rev-vdW-DF2": 1.103, "PBEsol": 1.104}, "force_constant_eV_per_Å2": 30.0}, {"assignment": "symmetric C–H stretch of CH₃ on Si", "at": "C113 C117 C121", "modes": 3, "harmonic_per_cm": {"r²SCAN+rVV10": 3008, "rev-vdW-DF2": 2931, "PBEsol": 2945}, "with_anharmonicity_per_cm": 2882, "harmonic_with_D_per_cm": 2162, "normal_intensity_km_per_mol": {"r²SCAN+rVV10": 2.1, "rev-vdW-DF2": 2.5, "PBEsol": 1.6}, "in_plane_intensity_km_per_mol": {"PBEsol": 6.9}, "bond_Å": {"r²SCAN+rVV10": 1.095, "rev-vdW-DF2": 1.103, "PBEsol": 1.104}, "force_constant_eV_per_Å2": 30.0}, {"assignment": "antisymmetric deformation of CH₃ on Si", "at": "C113 C117 C121", "modes": 6, "harmonic_per_cm": {"r²SCAN+rVV10": 1455, "rev-vdW-DF2": 1414, "PBEsol": 1388}, "range_per_cm": [1434, 1465], "by_field_per_cm": {"normal": 1460, "in_plane": 1448}, "harmonic_with_D_per_cm": 1049, "normal_intensity_km_per_mol": {"r²SCAN+rVV10": 9.4, "rev-vdW-DF2": 9.1, "PBEsol": 11}, "in_plane_intensity_km_per_mol": {"PBEsol": 6.3}}, {"assignment": "umbrella of CH₃ on Si", "at": "C113 C117 C121", "modes": 3, "harmonic_per_cm": {"r²SCAN+rVV10": 1272, "rev-vdW-DF2": 1243, "PBEsol": 1216}, "range_per_cm": [1268, 1279], "harmonic_with_D_per_cm": 1013, "normal_intensity_km_per_mol": {"r²SCAN+rVV10": 19, "rev-vdW-DF2": 17, "PBEsol": 20}, "in_plane_intensity_km_per_mol": {"PBEsol": 99}}, {"assignment": "antisymmetric Si–O stretch of O on two Si", "at": "O98", "modes": 1, "harmonic_per_cm": {"r²SCAN+rVV10": 1085, "rev-vdW-DF2": 1042, "PBEsol": 1056}, "harmonic_with_D_per_cm": 1085, "normal_intensity_km_per_mol": {"r²SCAN+rVV10": 350, "rev-vdW-DF2": 340, "PBEsol": 350}, "in_plane_intensity_km_per_mol": {"PBEsol": 12}, "bond_Å": {"r²SCAN+rVV10": 1.626, "rev-vdW-DF2": 1.64, "PBEsol": 1.637}, "force_constant_eV_per_Å2": 25.6}, {"assignment": "bend of OH on Si", "at": "O97 O104 O106", "share_percent": 45, "mixed_with": "Si–O stretch of OH on Si (34%); motion of the slab's own bonds (20%)", "modes": 2, "harmonic_per_cm": {"r²SCAN+rVV10": 976, "rev-vdW-DF2": 965, "PBEsol": 978}, "range_per_cm": [964, 984], "normal_intensity_km_per_mol": {"r²SCAN+rVV10": 0.5, "rev-vdW-DF2": 14, "PBEsol": 11}}, {"assignment": "Si–O stretch of OH on Si", "at": "O97 O104 O105 O106", "share_percent": 52, "mixed_with": "bend of OH on Si (26%); motion of the slab's own bonds (19%)", "modes": 5, "harmonic_per_cm": {"r²SCAN+rVV10": 920, "rev-vdW-DF2": 895, "PBEsol": 903}, "range_per_cm": [894, 976], "harmonic_with_D_per_cm": 902, "bond_Å": {"r²SCAN+rVV10": 1.629, "rev-vdW-DF2": 1.644, "PBEsol": 1.64}, "force_constant_eV_per_Å2": 26.4}, {"assignment": "bend of OH on Si", "at": "O104", "share_percent": 39, "mixed_with": "Si–O stretch of OH on Si (36%); motion of the slab's own bonds (16%)", "modes": 1, "harmonic_per_cm": {"r²SCAN+rVV10": 885, "rev-vdW-DF2": 866, "PBEsol": 874}, "normal_intensity_km_per_mol": {"r²SCAN+rVV10": 0.4, "rev-vdW-DF2": 0.5, "PBEsol": 6.7}, "in_plane_intensity_km_per_mol": {"PBEsol": 44}}, {"assignment": "rock of CH₃ on Si", "at": "C113 C117 C121", "share_percent": 68, "modes": 3, "harmonic_per_cm": {"r²SCAN+rVV10": 856, "rev-vdW-DF2": 839, "PBEsol": 830}, "range_per_cm": [852, 875], "by_field_per_cm": {"normal": 875, "in_plane": 855}, "normal_intensity_km_per_mol": {"r²SCAN+rVV10": 25, "rev-vdW-DF2": 24, "PBEsol": 40}}, {"assignment": "rock of CH₃ on Si", "at": "C113 C117 C121", "share_percent": 58, "mixed_with": "antisymmetric Si–C stretch of CH₃ on Si (27%)", "modes": 2, "harmonic_per_cm": {"r²SCAN+rVV10": 763, "rev-vdW-DF2": 748, "PBEsol": 740}, "range_per_cm": [758, 768], "harmonic_with_D_per_cm": 622, "normal_intensity_km_per_mol": {"r²SCAN+rVV10": 0.2, "rev-vdW-DF2": 0.3, "PBEsol": 0.2}, "in_plane_intensity_km_per_mol": {"PBEsol": 86}}, {"assignment": "rock of CH₃ on Si", "at": "C113 C117 C121", "share_percent": 64, "mixed_with": "antisymmetric Si–C stretch of CH₃ on Si (22%)", "coupling_percent": 7, "modes": 2, "harmonic_per_cm": {"r²SCAN+rVV10": 666, "rev-vdW-DF2": 659, "PBEsol": 641}, "range_per_cm": [665, 694], "harmonic_with_D_per_cm": 502, "normal_intensity_km_per_mol": {"r²SCAN+rVV10": 0.1, "rev-vdW-DF2": 0.4, "PBEsol": 0.1}, "in_plane_intensity_km_per_mol": {"PBEsol": 33}}, {"assignment": "symmetric Si–C stretch of CH₃ on Si", "at": "C113 C117 C121", "share_percent": 72, "mixed_with": "symmetric Si–O stretch of O on two Si (16%)", "coupling_percent": 10, "modes": 1, "harmonic_per_cm": {"r²SCAN+rVV10": 600, "rev-vdW-DF2": 579, "PBEsol": 586}, "harmonic_with_D_per_cm": 545, "in_plane_intensity_km_per_mol": {"PBEsol": 1.7}, "bond_Å": {"r²SCAN+rVV10": 1.86, "rev-vdW-DF2": 1.871, "PBEsol": 1.864}, "force_constant_eV_per_Å2": 15.3}], "strongest_left_out_for_their_coupling": ["torsion of OH on Si", "antisymmetric Si–C stretch of CH₃ on Si"], "agreement": "rev-vdW-DF2's wavenumbers lie a mean 2.7% below r²SCAN+rVV10's, and it agrees on the order of 22 of 22 pairs of bands 20 to 200 cm⁻¹ apart. PBEsol's wavenumbers lie a mean 2.9% below r²SCAN+rVV10's, and it agrees on the order of 22 of 22 pairs of bands 20 to 200 cm⁻¹ apart."}, "after_the_step": {"moving_atoms": "MoSi₅H₄O₇Cl", "modes_given": "16 of 54", "bands": [{"assignment": "O–H stretch of OH on Si", "at": "O97", "modes": 1, "harmonic_per_cm": {"r²SCAN+rVV10": 3835, "rev-vdW-DF2": 3713, "PBEsol": 3740}, "with_anharmonicity_per_cm": 3650, "harmonic_with_D_per_cm": 2793, "bond_Å": {"r²SCAN+rVV10": 0.96, "rev-vdW-DF2": 0.971, "PBEsol": 0.97}, "force_constant_eV_per_Å2": 50.4}, {"assignment": "O–H stretch of weakly hydrogen-bonded OH on Si", "at": "O106", "modes": 1, "harmonic_per_cm": {"r²SCAN+rVV10": 3776, "rev-vdW-DF2": 3626, "PBEsol": 3594}, "with_anharmonicity_per_cm": 3583, "harmonic_with_D_per_cm": 2751, "normal_intensity_km_per_mol": {"r²SCAN+rVV10": 1.9, "rev-vdW-DF2": 1.0, "PBEsol": 0.7}, "bond_Å": {"r²SCAN+rVV10": 0.963, "rev-vdW-DF2": 0.975, "PBEsol": 0.978}, "force_constant_eV_per_Å2": 49.3, "hydrogen_bond": "2.46 Å from H to O"}, {"assignment": "O–H stretch of weakly hydrogen-bonded OH on Si", "at": "O104", "modes": 1, "harmonic_per_cm": {"r²SCAN+rVV10": 3740, "rev-vdW-DF2": 3613, "PBEsol": 3618}, "with_anharmonicity_per_cm": 3550, "harmonic_with_D_per_cm": 2724, "bond_Å": {"r²SCAN+rVV10": 0.966, "rev-vdW-DF2": 0.977, "PBEsol": 0.978}, "force_constant_eV_per_Å2": 47.9, "hydrogen_bond": "2.54 Å from H to O"}, {"assignment": "O–H stretch of hydrogen-bonded OH on Si", "at": "O105", "modes": 1, "harmonic_per_cm": {"r²SCAN+rVV10": 3563, "rev-vdW-DF2": 3411, "PBEsol": 3297}, "with_anharmonicity_per_cm": 3334, "harmonic_with_D_per_cm": 2597, "bond_Å": {"r²SCAN+rVV10": 0.973, "rev-vdW-DF2": 0.985, "PBEsol": 0.992}, "force_constant_eV_per_Å2": 43.8, "hydrogen_bond": "1.83 Å from H to O"}, {"assignment": "Si–O stretch of O on Mo and Si", "at": "O98", "share_percent": 39, "mixed_with": "symmetric Mo–O stretch of O on Mo (35%); Mo–O stretch of O on Mo and Si (22%)", "modes": 1, "harmonic_per_cm": {"r²SCAN+rVV10": 1058, "rev-vdW-DF2": 1023, "PBEsol": 1038}, "harmonic_with_D_per_cm": 1057, "bond_Å": {"r²SCAN+rVV10": 1.631, "rev-vdW-DF2": 1.645, "PBEsol": 1.641}, "force_constant_eV_per_Å2": 20.7}, {"assignment": "Mo–O stretch of O on Mo", "at": "O126", "share_percent": 68, "modes": 1, "harmonic_per_cm": {"r²SCAN+rVV10": 1015, "rev-vdW-DF2": 987, "PBEsol": 998}, "harmonic_with_D_per_cm": 1012, "bond_Å": {"r²SCAN+rVV10": 1.674, "rev-vdW-DF2": 1.687, "PBEsol": 1.678}, "force_constant_eV_per_Å2": 51.4}, {"assignment": "Si–O stretch of OH on Si", "at": "O106", "share_percent": 42, "mixed_with": "bend of OH on Si (29%); motion of the slab's own bonds (20%)", "modes": 1, "harmonic_per_cm": {"r²SCAN+rVV10": 987, "rev-vdW-DF2": 961, "PBEsol": 971}, "normal_intensity_km_per_mol": {"r²SCAN+rVV10": 0.0, "rev-vdW-DF2": 1.7, "PBEsol": 0.3}, "bond_Å": {"r²SCAN+rVV10": 1.615, "rev-vdW-DF2": 1.628, "PBEsol": 1.624}, "force_constant_eV_per_Å2": 29.0}, {"assignment": "bend of OH on Si", "at": "O104 O105", "share_percent": 44, "mixed_with": "Si–O stretch of OH on Si (32%); motion of the slab's own bonds (18%)", "modes": 2, "harmonic_per_cm": {"r²SCAN+rVV10": 986, "rev-vdW-DF2": 959, "PBEsol": 967}, "range_per_cm": [984, 998], "by_field_per_cm": {"normal": 994, "in_plane": 985}}, {"assignment": "Mo–O stretch of O on Mo", "at": "O127", "share_percent": 78, "modes": 1, "harmonic_per_cm": {"r²SCAN+rVV10": 968, "rev-vdW-DF2": 941, "PBEsol": 947}, "harmonic_with_D_per_cm": 971, "bond_Å": {"r²SCAN+rVV10": 1.695, "rev-vdW-DF2": 1.708, "PBEsol": 1.702}, "force_constant_eV_per_Å2": 47.2}, {"assignment": "Si–O stretch of OH on Si", "at": "O97 O104 O105", "share_percent": 71, "mixed_with": "motion of the slab's own bonds (16%)", "modes": 3, "harmonic_per_cm": {"r²SCAN+rVV10": 925, "rev-vdW-DF2": 899, "PBEsol": 912}, "range_per_cm": [900, 939], "by_field_per_cm": {"normal": 920, "in_plane": 927}, "harmonic_with_D_per_cm": 918, "bond_Å": {"r²SCAN+rVV10": 1.63, "rev-vdW-DF2": 1.642, "PBEsol": 1.638}, "force_constant_eV_per_Å2": 26.1}, {"assignment": "bend of OH on Si", "at": "O97 O106", "share_percent": 60, "mixed_with": "Si–O stretch of OH on Si (22%); motion of the slab's own bonds (18%)", "coupling_percent": 6, "modes": 2, "harmonic_per_cm": {"r²SCAN+rVV10": 863, "rev-vdW-DF2": 845, "PBEsol": 845}, "range_per_cm": [857, 885], "by_field_per_cm": {"normal": 884, "in_plane": 861}}, {"assignment": "Mo–Cl stretch of Cl on Mo", "at": "Cl129", "share_percent": 60, "mixed_with": "skeletal bend at Mo on Cl and three O (29%)", "coupling_percent": 16, "modes": 1, "harmonic_per_cm": {"r²SCAN+rVV10": 426, "rev-vdW-DF2": 420, "PBEsol": 428}, "harmonic_with_D_per_cm": 418, "bond_Å": {"r²SCAN+rVV10": 2.278, "rev-vdW-DF2": 2.275, "PBEsol": 2.264}, "force_constant_eV_per_Å2": 14.4}], "strongest_left_out_for_their_coupling": ["torsion of OH on Si", "Mo–O stretch of O on Mo and Si", "skeletal bend at Mo on Cl and three O"], "agreement": "rev-vdW-DF2's wavenumbers lie a mean 2.9% below r²SCAN+rVV10's, and it agrees on the order of 22 of 22 pairs of bands 20 to 200 cm⁻¹ apart. PBEsol's wavenumbers lie a mean 2.5% below r²SCAN+rVV10's, and it agrees on the order of 21 of 22 pairs of bands 20 to 200 cm⁻¹ apart."}, "difference_spectrum": {"about": "r²SCAN+rVV10's harmonic spectrum of the moving groups alone, after the step less before, for a field along the normal, with Gaussian lines 20 cm⁻¹ wide at half height. These are its largest peaks above 1150 cm⁻¹ that come from the bands given, each as the km/mol of one line of the same height. A band that only shifts makes a loss beside a gain, though one of the two can be too low or too weak to be listed. Gases aren't included. Nor are any groups that were held, whose intensities can change by as much or more, as an adsorbate screens or turns them.", "peaks": [{"per_cm": 3835, "mostly": "O–H stretch of OH on Si"}, {"per_cm": 3783, "mostly": "O–H stretch of OH on Si"}, {"per_cm": 3739, "mostly": "O–H stretch of weakly hydrogen-bonded OH on Si"}, {"per_cm": 3696, "mostly": "O–H stretch of weakly hydrogen-bonded OH on Si"}, {"per_cm": 3563, "mostly": "O–H stretch of hydrogen-bonded OH on Si"}, {"per_cm": 3097, "loss": 16, "mostly": "antisymmetric C–H stretch of CH₃ on Si"}, {"per_cm": 3010, "mostly": "symmetric C–H stretch of CH₃ on Si"}, {"per_cm": 1464, "loss": 7.2, "mostly": "antisymmetric deformation of CH₃ on Si"}, {"per_cm": 1275, "mostly": "umbrella of CH₃ on Si"}], "held_groups": "By PBEsol's forces in fields of ±0.1 V/Å, and with each bond as a local mode, the held bonds' stretches' summed normal intensity goes from 24 to 30 km/mol for 3 O–H."}, "run_times": ["r²SCAN+rVV10 relaxation in VASP, after a rough warm-up in PBEsol, 2 runs (115 to 124 atoms): 1,143 to 2,170 s each on 32 vCPUs (AMD EPYC).", "r²SCAN+rVV10 force constants and dipole derivatives by finite differences in VASP, after a rough warm-up in PBEsol, 21 runs (115 to 124 atoms): 1,273 to 6,519 s each on 32 vCPUs (AMD EPYC, Intel Xeon).", "rev-vdW-DF2 relaxation in VASP, after a rough warm-up in PBEsol, 2 runs (115 to 124 atoms): 1,620 to 2,341 s each on 16 vCPUs (AMD EPYC).", "rev-vdW-DF2 force constants and dipole derivatives by finite differences in VASP, after a rough warm-up in PBEsol, 18 runs (115 to 124 atoms): 882 to 7,474 s each on 16 vCPUs (AMD EPYC, Intel Xeon).", "PBEsol relaxation in VASP, after a rough warm-up in PBEsol, 2 runs (115 to 124 atoms): 1,209 to 1,532 s each on 16 vCPUs (AMD EPYC).", "PBEsol force constants and dipole derivatives by finite differences in VASP, after a rough warm-up in PBEsol, 18 runs (115 to 124 atoms): 412 to 4,482 s each on 16 vCPUs (AMD EPYC, Intel Xeon).", "PBEsol Born charges by perturbation theory in VASP, after a rough warm-up in PBEsol, 2 runs (115 to 124 atoms): 3,126 to 5,657 s each on 16 vCPUs (AMD EPYC, Intel Xeon).", "PBEsol forces in two fields along the normal in VASP, after a rough warm-up in PBEsol, 2 runs (115 to 124 atoms): 406 to 407 s each on 16 vCPUs (AMD EPYC)."]}